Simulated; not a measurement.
{"formula": "Co2CrSi", "space_group": "Fm-3m", "property": "orbital make-up of the electronic states", "method": {"name": "r²SCAN, with Löwdin's projections of the states", "program": "our DFT code", "known_error": "In our tests on 61 crystals, our DFT code and VASP agreed within 0.05 eV on a centre and 1 point on a share nine times in ten, but another choice of orbitals often changes a share by 10 to 60% of itself, and typically moves a centre by 0.1 eV, or by 0.3 for an early metal's d and 0.7 for a metal's p."}, "notes": ["Our DFT code projects the states on free atoms' orbitals, made orthogonal by Löwdin's method, and our own script averages over energy, so counts and shares are approximate.", "A shell's centre is the mean energy of the middle 80% of its filled states, over all its element's atoms, and its marks are the means around their 10% and 90% points. Its count includes its share of the bonds, so a formally empty shell has one too.", "Energies are from the Fermi level, and states are counted down to −12 eV, or −17 for Cr 3d and Si 3p. A shell may have gaps between its marks, so its centre is a mean and needn't be a level. Weight in a distant band can pull a mark far out, and the centre too.", "Densities of states are of both spins, and are converged to about 5%, except beside narrow peaks and in dips. Those at the Fermi level are averaged over about 0.1 eV, so beside a steep edge they take in its tail.", "The rest of the states lies in shells that aren't named, such as most elements' outer s, or in no orbital, as between the atoms. Most metals' empty p shells aren't projected on, so their neighbours' counts and shares take in part of that weight.", "The remaining notes are on the crystal's structure and ground state.", "r²SCAN can give a metal moments that are too large, or that the real one lacks, and can choose the wrong order."], "structure": {"cell": {"a": 5.589}, "sites": [["Co", "8c", 0.25, 0.25, 0.25], ["Cr", "4a", 0, 0, 0], ["Si", "4b", 0.5, 0.5, 0.5]], "relaxed_in": "r²SCAN", "starting_structure": "a calculated one from the Open Quantum Materials Database"}, "values": {"filled_shells": {"Co 3d": {"electrons_per_atom": 7.9, "centre_eV": -2.3, "lower_mark_eV": -4.5, "upper_mark_eV": -0.9}, "Cr 3d": {"electrons_per_atom": 5.2, "centre_eV": -2.11, "lower_mark_eV": -5.3, "upper_mark_eV": -0.4}, "Si 3p": {"electrons_per_atom": 3.1, "centre_eV": -4.74, "lower_mark_eV": -6.7, "upper_mark_eV": -1.9}}, "states_at_the_fermi_level_per_eV_per_atom": 0.51, "mean_states_per_eV_per_atom_in_ranges_from_the_fermi_level": {"−1.5 to 0 eV": 1.19, "−0.3 to 0 eV": 0.57, "0 to 0.3 eV": 0.3, "0 to 1.5 eV": 0.37}, "shares_at_the_fermi_level_percent": {"Cr 3d": 62, "Co 3d": 26, "Si 3p": 6, "the rest": 6}, "states_at_the_fermi_level_per_eV_per_atom_of_its_element": {"Co 3d": 0.26, "Cr 3d": 1.28, "Si 3p": 0.13}}, "ground_state": {"method": "r²SCAN", "program": "our DFT code", "energy_above_hull_meV_per_atom": 0, "magnetic_order": "ferromagnetic"}, "notes_on_the_results": {"notes": ["Within 1.5 eV of the Fermi level the density of states, per eV and atom and averaged over about 0.1 eV, is highest (1.90) at −1.30 eV. It stays above half of that from −2.93 to −0.53 eV, which reaches beyond those 1.5 eV. Within 1.5 eV of the Fermi level it is lowest (0.22) at +0.25 eV."]}, "run_times": {"this_property": ["Our DFT code, r²SCAN single point with density of states (4 atoms, 11×11×11 k-mesh, 20×20×20 k-mesh for the density of states, spin-polarised): 19 s on 4 vCPUs (AMD EPYC)."]}}